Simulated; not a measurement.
{"formula": "Ta4FeAl", "space_group": "P4/mcc", "property": "Bader charges", "method": {"name": "r²SCAN, with Bader's analysis of the density", "program": "our DFT code", "known_error": "In our tests on over 100 crystals, our DFT code's and VASP's mean charges of an element differed by 0.01 e in the median, and by about 0.3 e at most, in perchlorates, where our DFT code's match a calculation with all the electrons."}, "notes": ["A Bader charge is not an oxidation state: in a salt it's usually smaller, and in an alloy it also counts how the atoms share the space.", "Our own script averages the atoms' charges, and gives any maximum of the density on a bond between two like atoms of a non-metal or metalloid to those atoms.", "Electrons between the atoms, as in an electride, count as an atom's unless the density has a maximum there.", "The values leave out spin–orbit coupling.", "The remaining notes are on the crystal's structure and ground state.", "r²SCAN puts the magnetic metals Cr, Fe and Co too low in energy beside many of their compounds, so one that has been made can seem unstable, most of all where that element is among its competing phases.", "r²SCAN can give a metal moments that are too large, or that the real one lacks, and can choose the wrong order."], "caution": "Some of these results are doubtful; see the notes after them.", "structure": {"cell": {"a": 6.299, "c": 5.011}, "sites": [["Ta", "8m", 0.1452, 0.3297, 0], ["Fe", "2a", 0, 0, 0.25], ["Al", "2c", 0.5, 0.5, 0.25]], "relaxed_in": "r²SCAN", "starting_structure": "a calculated one from the Alexandria database"}, "values": {"mean_charges_e": {"Ta": 0.47, "Fe": -1.32, "Al": null}, "mean_basin_volumes_Å3": {"Ta": 17.4, "Fe": 14.6, "Al": 13.9}, "electrons_outside_the_atoms_per_formula_unit": null}, "ground_state": {"method": "r²SCAN", "program": "our DFT code", "energy_above_hull_meV_per_atom": 79, "magnetic_order": "antiferromagnetic"}, "notes_on_the_results": {"notes": ["The density has maxima away from the nuclei, whose 0.35 electrons per formula unit belong to no atom.", "Some are so faint that a small change of the density could remove them. Al has −0.20 e with them and about −0.55 without, so its charge is not settled."]}, "run_times": {"this_property": ["Our DFT code, r²SCAN single point with Bader charges (24 atoms, 250 k-points, spin-polarised): 1.7 min on 16 vCPUs (AMD EPYC)."]}}